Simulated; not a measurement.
{"formula": "Cr2N", "space_group": "I4_1/amd", "property": "relaxed structure and formation energy", "method": {"name": "r²SCAN", "program": "dft", "known_error": "On magnetic metals in our tests, it missed measured formation enthalpies by 0.08 eV per atom and volumes by 2% on average. Its competing phases and elements may have used any of our builds. Put on one zero, their energies agreed within 0.13 meV per atom in nine of ten, but about one magnetic run in fifty ended in another state."}, "notes": ["A learned potential took the relaxation's first steps, and DFT finished it. No distortion of lower symmetry was looked for, except any that an order of spins or orbitals brings, so the crystal may be unstable against one.", "The hull is built from a list of measured and predicted phases of these elements, in the same method. Most of those were relaxed by a learned potential and then loosely by DFT, which in a few left the potential's cell as it was.", "In our tests the cohesive energies of 22 transition metals missed by 0.4 eV per atom on average, and a compound carries its elements' errors in proportion.", "The states at the Fermi level are averaged over about 0.1 eV.", "The formation energy is relative to antiferromagnetic bcc Cr and N₂ molecules.", "A non-collinear magnetic order, of which none was calculated, may be lower.", "r²SCAN can give a metal moments that are too large, or that the real one lacks, and can choose the wrong order.", "r²SCAN puts the magnetic metals Cr, Fe and Co too low in energy beside many of their compounds, so this crystal's energy above the hull may be too high."], "caution": "Some of these results are doubtful; see the notes after them.", "values": {"formation_energy_eV_per_atom": -0.422, "energy_above_hull_meV_per_atom": 153, "cohesive_energy_eV_per_atom": 4.34, "band_gap_eV": 0.0, "states_at_fermi_level_per_eV_per_atom": 0.61, "unenhanced_sommerfeld_coefficient_mJ_per_K2_per_mol_of_atoms": 1.44, "density_g_per_cm3": 5.76, "volume_Å3_per_atom": 11.34, "magnetic_order": "antiferromagnetic", "kind_of_order_is_decided_in_this_method": true, "net_moment_μB_per_formula_unit": 0.0, "dimensions_of_bonding": 3, "is_polar": false, "nearest_neighbours_Å": {"Cr–N": 1.97}, "neighbours": {"Cr": "3 N (1 at 1.97 and 2 at 2.02 Å) and 12 Cr at 2.74 to 3.07 Å", "N": "6 Cr (2 at 1.97 and 4 at 2.02 Å) [NCr₆ octahedron, angles 87 to 93°]"}, "lowest_mixture_of_other_formulas": [{"formula": "CrN", "space_group": "Fm-3m", "share_of_atoms": 0.667, "formation_energy_eV_per_atom": -0.862, "structure_is_from": "the Materials Project"}, {"formula": "Cr", "share_of_atoms": 0.333}], "energy_above_that_mixture_meV_per_atom": 153}, "measured": ["Measured on Cr2N (P-31m): band gap 0 eV (metallic, no gap).", "Measured on Cr2N (hexagonal, P-31m): cohesive energy 4.78 eV per atom (atomization enthalpy at 298 K, thermochemical cycle).", "Measured on Cr2N (hexagonal, P-31m): density 6.51 g/cm³ (theoretical density).", "Measured on Cr2N (hexagonal, P-31m): density 6.51 g/cm³ (theoretical).", "Measured on Cr2N (P-31m): formation enthalpy -0.4553 eV/atom (298.15 K).", "Measured on Cr2N (P-31m): formation enthalpy -25.2 kcal/mol (298 K).", "Measured on Cr2N (P-31m): formation enthalpy -30.8 kcal/mol (298.15 K, combustion calorimetry).", "Measured on Cr2N (P-31m): volume 9.97 Å³/atom (diffraction)."], "structure": {"origin_choice": 2, "cell": {"a": 4.036, "c": 8.354}, "sites": [["Cr", "8e", 0, 0.25, 0.1113], ["N", "4a", 0, 0.75, 0.125]], "relaxed_in": "r²SCAN", "before_relaxation": {"source": "a calculated one from the Alexandria database", "space_group": "I4_1/amd", "origin_choice": 2, "cell": {"a": 3.921, "c": 7.515}, "sites": [["Cr", "8e", 0, 0.25, 0.1314], ["N", "4a", 0, 0.75, 0.125]]}}, "notes_on_the_results": {"notes": ["Through its 3 N, Cr shares edges with 2 Cr, and corners with 11 Cr (Cr–N–Cr 90 to 180°).", "Another structure of this formula, one built by analogy with a form of Mn₂N, in space group Pbcn, lies 26 meV per atom below the crystal. That structure has a formation energy of −0.448 eV per atom and 10.4 Å³ per atom, and is listed with 12 atoms in its primitive cell. On its own mesh of k-points, that structure's gap is zero in r²SCAN (a full calculation may find another magnetic order, and a gap that differs by about 1 eV).", "Another structure of this formula, a measured one (COD 4311894) in space group P-31m, lies 15 meV per atom below the crystal."]}, "run_times": {"relaxation_and_ground_state": ["The learned potential PET-OMat, first guess at the structure, which DFT may not use (6 atoms): 8 s on 4 vCPUs (AMD EPYC).", "r²SCAN single point, 34 runs: from 5 s (6 atoms, 864 k-points, light settings) to 39 s (12 atoms, 400 k-points, spin-polarised, light settings) on 4 vCPUs (AMD EPYC), summing to 7.3 min.", "r²SCAN single point, 13 runs (12 atoms, spin-polarised): from 4 s (400 k-points, light settings) to 18 s (648 k-points) on 16 vCPUs (AMD EPYC), summing to 2.2 min.", "r²SCAN relaxation, 17 runs: from 6 s (6 atoms, 1,600 k-points, 4 steps) to 28 s (12 atoms, 384 k-points, spin-polarised, 9 steps) on 16 vCPUs (AMD EPYC), summing to 4.0 min.", "r²SCAN single point with band energies (6 atoms, 12×12×12 k-mesh, bands at 278 k-points, spin-polarised): 13 s on 16 vCPUs (AMD EPYC).", "Together these used 2.2 vCPU-hours."]}}